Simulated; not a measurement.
{"formula": "CuSiO3", "space_group": "Pmma", "property": "infrared spectrum", "method": {"name": "PBEsol+U (U = 7 eV on Cu), from the harmonic vibrations at Γ and the Born charges", "program": "dft", "known_error": "In our tests of r²SCAN on 200 measured infrared and Raman lines of 41 crystals, half of the frequencies were within 1.6% and nine in ten within 7%, soft ones worst, but no intensity was compared with a measurement; none of those tests was in PBEsol+U."}, "notes": ["The lines are at their harmonic, transverse frequencies. Stability away from Γ wasn't calculated. Only some are described one by one, mostly the strongest. Intensities are areas, averaged over directions and for a mole of the formula as it's written. A relative one has the largest as 100, and is null where symmetry forbids the line. Brackets give the direction of the field that is absorbed. Only the main shares of the kinetic energy are given. A line with no motion named may still stretch bonds.", "The remaining notes are on the crystal's structure and ground state.", "A non-collinear magnetic order, of which none was calculated, may be lower.", "Without a U, the gap in r²SCAN+rVV10 of a compound with moments on an open d shell can be several times too narrow.", "r²SCAN+rVV10 can choose the wrong magnetic order, or give one to a crystal that really has none."], "caution": "Some of these results are doubtful; see the notes after them.", "values": {"infrared_active_lines": 13, "strongest_line_cm-1": 915, "its_intensity_km_per_mol": 980, "total_intensity_km_per_mol": 3115, "highest_polar_longitudinal_frequency_cm-1": 1055, "lines": [{"frequency_cm-1": 13, "symmetry": "B3u (∥ a)", "relative_intensity": 0, "raman_active": false, "kinetic_energy": "Cu 61%, O 35%"}, {"frequency_cm-1": 305, "symmetry": "B3u (∥ a)", "relative_intensity": 10, "raman_active": false, "kinetic_energy": "O 52%, Cu 47%"}, {"frequency_cm-1": 328, "symmetry": "B1u (∥ c)", "relative_intensity": 11, "raman_active": false, "kinetic_energy": "O 60%, Cu 39%"}, {"frequency_cm-1": 525, "symmetry": "B3u (∥ a)", "relative_intensity": 8, "raman_active": false, "kinetic_energy": "O 46%, Si 38%, Cu 16%"}, {"frequency_cm-1": 564, "symmetry": "B2u (∥ b)", "relative_intensity": 53, "raman_active": false, "kinetic_energy": "O 75%, Cu 21%"}, {"frequency_cm-1": 701, "symmetry": "B1u (∥ c)", "relative_intensity": 15, "raman_active": false, "kinetic_energy": "O 66%, Si 31%"}, {"frequency_cm-1": 846, "symmetry": "B2u (∥ b)", "relative_intensity": 70, "raman_active": false, "kinetic_energy": "O 68%, Si 32%", "motion": "stretches Si–O"}, {"frequency_cm-1": 915, "symmetry": "B3u (∥ a)", "relative_intensity": 100, "raman_active": false, "kinetic_energy": "O 64%, Si 35%", "motion": "stretches Si–O"}, {"frequency_cm-1": 952, "symmetry": "B1u (∥ c)", "relative_intensity": 45, "raman_active": false, "kinetic_energy": "O 75%, Si 24%", "motion": "stretches Si–O"}, {"frequency_cm-1": 1062, "symmetry": "B2g", "relative_intensity": null, "raman_active": true, "kinetic_energy": "O 62%, Si 38%", "motion": "stretches Si–O"}], "all_absorbing_lines_cm-1": [13, 128, 204, 236, 305, 328, 360, 525, 564, 701, 846, 915, 952], "their_relative_intensities": [0, 1, 5, 0, 10, 11, 0, 8, 53, 15, 70, 100, 45]}, "structure": {"cell": {"a": 8.579, "b": 2.833, "c": 4.612}, "sites": [["Cu", "2a", 0, 0, 0], ["Si", "2f", 0.25, 0.5, 0.4125], ["O", "2e", 0.25, 0, 0.6014], ["O", "4j", 0.0938, 0.5, 0.2165]], "relaxed_in": "r²SCAN+rVV10", "starting_structure": "a calculated one from the Materials Project"}, "ground_state": {"method": "r²SCAN+rVV10", "program": "dft", "energy_above_hull_meV_per_atom": 56, "magnetic_order": "antiferromagnetic"}, "notes_on_the_results": {"notes": ["Perturbation theory here doesn't take r²SCAN+rVV10 with spin, so the crystal was relaxed again in PBEsol+U, with a U of 7 eV on Cu. These results are for that crystal, and the structure that is given is the one from which it began. The new cell is 4.3% larger, and its gap on the k-mesh is 2.22 eV.", "By symmetry, the optical modes are 4Ag + B1g + 4B2g + 3B3g, seen in Raman spectra alone; 5B1u + 3B2u + 5B3u, seen in infrared spectra alone; and 2Au, seen in neither.", "The Born charges, as means over directions and each element's atoms, are 1.83 for Cu, 3.31 for Si and −1.71 for O.", "The polar mode at 13 cm⁻¹ is so soft that a small error in the forces would move it far.", "The lowest vibration at Γ, at 13 cm⁻¹, is too near zero to tell whether the crystal would distort.", "The remaining notes are on the crystal's structure and ground state.", "An estimate puts this formula's other structure higher. It rests on a stored DFT result in the DFT code's r²SCAN, shifted by a fit to the scale of the DFT code's r²SCAN+rVV10. Only the shift depends on a structure that a learned potential relaxed."]}, "run_times": {"this_property": ["PBEsol+U single point, 2 runs (40 atoms, 36 k-points, spin-polarised): 34 to 51 s each on 4 vCPUs (Intel Xeon).", "PBEsol+U search for the lowest filling of the orbitals (40 atoms, 8 k-points, spin-polarised, light settings): 78 s on 4 vCPUs (Intel Xeon).", "PBEsol+U relaxation, 2 runs (40 atoms, spin-polarised): 63 s (96 k-points, 2 steps) and 2.3 min (36 k-points, 15 steps) on 16 vCPUs.", "PBEsol+U single point with band energies, 2 runs (40 atoms, 96 k-points, spin-polarised): 31 s (bands at 4 k-points) and 60 s (bands at 32 k-points) on 16 vCPUs (Intel Xeon).", "PBEsol+U DFPT Γ-point phonons, permittivity and Born charges with their ground state (40 atoms, 36 k-points, 144-point k-mesh for the field's response in a reduced basis, spin-polarised): 69 min on 16 vCPUs (Intel Xeon).", "Together these used 20 vCPU-hours."]}}